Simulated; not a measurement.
{"formula": "TeSe2", "space_group": "R-3m", "property": "one free layer's structure and bands, and the energy to peel it off the crystal", "method": {"name": "r²SCAN+rVV10, with HSE06 for the gap that is marked so", "program": "dft", "known_error": "In our tests its exfoliation energies lay within the wide scatter of measurements for three crystals and 35% under the one measurement for a fourth, the gaps of 11 monolayers were on average a fifth narrower than tunnelling spectra give on a substrate (which itself narrows them), and the ionisation energies of three dichalcogenides were within 0.15 eV of the usual values on a substrate, so that with the narrow gaps their affinities came out 0.4 to 0.6 eV too large, while wide-gap BN's ionisation energy was 1.5 eV too small. Those tests were all without HSE06."}, "notes": ["The layer's other figures leave out spin–orbit coupling.", "The shortest contact between the crystal's layers is Se–Se.", "The layer was relaxed with about 14 Å of vacuum between its images, keeping its symmetry, and wasn't tested for distortions or unstable vibrations. Its cell is converged to about 0.3% by its stress, with any steps made between relaxations in fixed cells.", "The space group and the ground state are the bulk crystal's, as are the sizes of the errors in the later notes, though their warnings about the method hold for the layer too."], "caution": "Some of these results are doubtful; see the notes after them.", "values": {"exfoliation_energy_meV_per_Å2": 12.3, "exfoliation_energy_meV_per_atom": 55, "exfoliation_energy_from_a_better_stacking_meV_per_Å2": 20.7, "layer_band_gap_eV": 0.67, "layer_gap_is_direct": false, "layer_least_direct_gap_eV": 1.22, "layer_valence_top_at": "a point 0.3 of the way from Γ to K", "layer_conduction_bottom_at": "Γ", "layer_band_gap_hse06_eV": 0.9, "layer_band_gap_with_spin_orbit_eV": 0.54, "layer_ionisation_energy_eV": 5.73, "layer_electron_affinity_eV": 5.06, "layer_magnetic_order": "none", "layer_thickness_between_outermost_nuclei_Å": 3.32, "layer_strain_when_freed_percent": 0.2, "layer_spacing_in_the_crystal_Å": 6.9, "shortest_contact_between_layers_Å": 3.56}, "structure": {"free_layer": {"layer_group_in_its_standard_setting": "p-3m1", "cell": {"a": 3.929, "b": 3.929, "gamma": 120.0}, "columns": ["element", "x", "y", "height_Å"], "atoms": [["Te", 0.0, 0.0, 0.0], ["Se", 0.6667, 0.3333, -1.659], ["Se", 0.3333, 0.6667, 1.659]], "relaxed_in": "r²SCAN+rVV10"}, "bulk_crystal": {"cell": {"a": 3.92, "c": 20.69}, "sites": [["Te", "3a", 0, 0, 0], ["Se", "6c", 0, 0, 0.4141]], "relaxed_in": "r²SCAN+rVV10", "starting_structure": "a calculated one from the Open Quantum Materials Database"}}, "ground_state": {"method": "r²SCAN+rVV10", "program": "dft", "energy_above_hull_meV_per_atom": 48, "magnetic_order": "none"}, "notes_on_the_results": {"notes": ["By an estimate from runs of rigid layers, the crystal would gain 8.3 meV/Å² by sliding its layers to another stacking.", "Where the edges lie is less sure than the gap, since other valleys may come close.", "In HSE06, by the DFT code, at the same positions and without spin–orbit coupling, the layer's gap is 0.90 eV, indirect by 0.59 eV. The crystal's gap in HSE06 is 0.44 eV.", "In the DFT code's r²SCAN+rVV10, the layer's gap is 0.54 eV with spin–orbit coupling and 0.67 eV without.", "The remaining notes are on the crystal's structure and ground state.", "The crystal lies 48 meV per atom above another structure of this formula, one from the Materials Project in space group C2, whose strongest bonds, judged by their lengths, form chains.", "In r²SCAN+rVV10, a gap as narrow as this crystal's is often half the real one, or less."]}, "run_times": {"this_property": ["r²SCAN+rVV10 single point, 20 runs (3 atoms): from 3 s (64 k-points, cell with vacuum) to 11 s (384 k-points) on 4 vCPUs (AMD EPYC), summing to 2.5 min.", "r²SCAN+rVV10 relaxation in a fixed cell, 3 runs (3 atoms, 64 k-points, cell with vacuum, 4 steps): 5 to 7 s each on 4 vCPUs (AMD EPYC), summing to 18 s.", "r²SCAN+rVV10 single point with band energies, 6 runs (3 atoms, 64 k-points, cell with vacuum): from 10 s (bands at 96 k-points) to 12 s (bands at 108 k-points) on 4 vCPUs (AMD EPYC), summing to 64 s.", "HSE06 single point with band energies, 3 runs (3 atoms): from 14 s (98 k-points, bands at 5 k-points, cell with vacuum) to 24 s (196 k-points, bands at 3 k-points) on 16 vCPUs, summing to 58 s.", "r²SCAN+rVV10+SOC single point with band energies (3 atoms, 98 k-points, bands at 13 k-points, cell with vacuum): 11 s on 4 vCPUs (AMD EPYC).", "r²SCAN+rVV10+SOC single point with band energies (3 atoms, 98 k-points, with a search for the band edges over many further k-points, cell with vacuum): 7 s on 16 vCPUs (AMD EPYC).", "Together these used 34 vCPU-minutes."]}}